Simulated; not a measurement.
{"formula": "Ca3Cu4Si4", "space_group": "Immm", "property": "electric field gradients and quadrupole couplings", "method": {"name": "r²SCAN", "program": "dft", "known_error": "In our tests on 74 crystals, 83 quadrupole couplings of various elements lay typically 10% from the measured ones, and within 25% four times in five, though small ones can be far off."}, "notes": ["The gradients are for atoms at rest. Vzz is the tensor's principal value of largest size. A coupling is the size of eQVzz/h, for the isotope's tabulated quadrupole moment Q (Stone, IAEA, INDC(NDS)-0833, 2021). A site's number counts its element's sites in the structure's order."], "caution": "Some of these results are doubtful; see the notes after them.", "values": {"sites": {"Ca1": {"Vzz_1e21_V_per_m2": 1.01, "asymmetry": 0.94, "isotope": "43Ca", "quadrupole_coupling_size_MHz": 1.0, "highest_NQR_line_MHz": 0.194}, "Ca2": {"Vzz_1e21_V_per_m2": 1.58, "asymmetry": 0.48, "isotope": "43Ca", "quadrupole_coupling_size_MHz": 1.56, "highest_NQR_line_MHz": 0.326}, "Cu": {"Vzz_1e21_V_per_m2": -2.34, "asymmetry": 0.55, "Vzz_axis": "at 34° to its shortest bond (to Si)", "isotope": "63Cu", "quadrupole_coupling_size_MHz": 12.4, "highest_NQR_line_MHz": 6.52}, "Si1": {"Vzz_1e21_V_per_m2": 0.51, "asymmetry": 0.91}, "Si2": {"Vzz_1e21_V_per_m2": -1.42, "asymmetry": 0.82}}}, "structure": {"cell": {"a": 4.199, "b": 6.619, "c": 13.623}, "sites": [["Ca", "2a", 0, 0, 0], ["Ca", "4j", 0.5, 0, 0.3711], ["Cu", "8l", 0, 0.3116, 0.3297], ["Si", "4h", 0, 0.1787, 0.5], ["Si", "4i", 0, 0, 0.2203]], "relaxed_in": "r²SCAN", "starting_structure": "a calculated one from the Alexandria database"}, "ground_state": {"method": "r²SCAN", "program": "dft", "energy_above_hull_meV_per_atom": 74, "magnetic_order": "none"}, "notes_on_the_results": {"notes": ["By Löwdin's projections, Cu's d orbitals hold 9.69 electrons, and dxy + dx²−y² − (dxz + dyz)/2 − dz² is +0.01, with z along the axis of Vzz. These counts move charge from anions to cations, so they compare only between sites with like neighbours, and to about 0.03 electron. A positive imbalance makes Vzz more positive, but uneven p orbitals, which aren't counted, often outweigh it.", "At Ca1, Ca2, Si1 and Si2, a coarser mesh of k-points may change the gradient by up to a quarter, or by 0.04 × 10²¹ V/m² where it is small.", "Where the asymmetry is near 1, Vzz's sign and axis say little.", "The remaining notes are on the crystal's structure and ground state.", "Another structure of this formula, one from Alexandria in space group Immm too but with its atoms arranged differently, lies 69 meV per atom below the crystal."]}, "run_times": {"this_property": ["r²SCAN single point with electric field gradients (11 atoms, 1,024 k-points): 26 s on 16 vCPUs (Intel Xeon).", "r²SCAN single point with electric field gradients (11 atoms, 480 k-points): 38 s on 4 vCPUs (Intel Xeon).", "r²SCAN single point (11 atoms, 480 k-points): 39 s on 4 vCPUs (Intel Xeon).", "Together these used 12 vCPU-minutes."]}}